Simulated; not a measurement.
{"formula": "Ag2AlTe3", "space_group": "Cc", "property": "band gap", "method": {"name": "HSE06, without phonons or spin–orbit coupling", "program": "dft", "known_error": "In our tests HSE06 closed several narrow gaps, of up to 0.3 eV, and an optical one of 0.75 eV. A zero can also be false where the real crystal has a lower symmetry."}, "notes": ["The calculation keeps the crystal's symmetry, so it could miss a gap that needs orbitals or charges to order, or atoms to pair."], "structure": {"cell": {"a": 7.649, "b": 13.387, "c": 7.51, "beta": 108.82}, "sites": [["Ag", "4a", 0, 0.0844, 0], ["Ag", "4a", 0.0059, 0.2542, 0.4993], ["Al", "4a", 0.015, 0.4184, 0.0093], ["Te", "4a", 0.3845, 0.0768, 0.1361], ["Te", "4a", 0.3842, 0.2425, 0.6159], ["Te", "4a", 0.3739, 0.4146, 0.1174]], "relaxed_in": "r²SCAN+rVV10", "starting_structure": "a guess, made by putting other elements into a known structure and scaling its cell"}, "values": {"band_gap_eV": 0.0, "band_gap_with_spin_orbit_eV": null}, "ground_state": {"method": "r²SCAN+rVV10", "program": "dft", "energy_above_hull_meV_per_atom": 61, "band_gap_eV": 0.0, "band_gap_with_spin_orbit_eV": 0.0, "magnetic_order": "none"}, "notes_on_the_results": {"notes": ["HSE06 with spin–orbit coupling wasn't run, since so plain a metal would have no gap with it either."]}, "run_times": {"this_property": ["HSE06 single point with band energies (12 atoms, 36 k-points, bands at 8 k-points): 4.6 min on 16 vCPUs (AMD EPYC).", "HSE06 single point (12 atoms, 36 k-points): 1.8 min on 16 vCPUs (AMD EPYC).", "Together these used 1.7 vCPU-hours."]}}